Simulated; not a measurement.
{"formula": "La3InO6", "space_group": "Cmc2_1", "property": "point defect", "of": {"defect": "Cl on O's site", "site": ["O", "4a", 0, 0.4681, 0.734]}, "method": {"name": "r²SCAN supercell at one k-point, searched from several starting structures in PBEsol, corrected for its size, and set against HSE06's band edges", "program": "VASP 6.6.1, with our DFT code for the band edges and the permittivity, and pydefect 0.10.1 for the correction", "known_error": "Twenty donors' levels were 0.15 eV from measured ones on average, but the seven deeper than 0.1 eV were 0.4 off and the worst 1.4; formation energies were 0.5 eV off for Schottky and Frenkel pairs, nearly all in halides, and a like calculation of neutral oxygen vacancies was 0.8 eV off."}, "notes": ["The remaining notes are on the crystal's structure and ground state.", "The gap in r²SCAN is typically 20 to 30% too narrow, by our tests."], "caution": "Some of these results are doubtful; see the notes after them.", "values": {"host_band_gap_eV": 4.28, "stable_charges": null, "transition_levels": [{"charges": "+1/0", "above_valence_band_eV": null, "below_conduction_band_eV": null}, {"charges": "0/-1", "above_valence_band_eV": null, "below_conduction_band_eV": null}], "formation_energy_with_fermi_level_at_valence_band_top_eV": {"+1": -1.38, "0": null, "-1": 5.4}, "formation_energy_with_fermi_level_in_mid_gap_eV": 0.76, "growth_for_these_energies": {"favours_the_defect": "most", "chemical_potentials_from_elements_at_0_K_eV": {"Cl": -2.92, "O": -3.19}, "in_equilibrium_with": ["the phases into which the crystal would decompose, in its place", "elemental In", "solid La₂O₃ from the Materials Project", "solid LaInO₃ from the Materials Project", "solid LaOCl from the Materials Project"]}, "unpaired_electrons": {"+1": 0, "0": 1, "-1": 0}}, "structure": {"cell": {"a": 9.466, "b": 11.902, "c": 5.842}, "sites": [["La", "4a", 0, 0.1034, 0], ["La", "8b", 0.1958, 0.3934, 0.0432], ["In", "4a", 0, 0.314, 0.5678], ["O", "4a", 0, 0.2823, 0.2256], ["O", "4a", 0, 0.4681, 0.734], ["O", "8b", 0.1594, 0.0135, 0.2732], ["O", "8b", 0.1595, 0.2365, 0.7569]], "relaxed_in": "r²SCAN", "starting_structure": "a calculated one from the Alexandria database"}, "ground_state": {"method": "r²SCAN", "program": "our DFT code", "energy_above_hull_meV_per_atom": 29, "magnetic_order": "none"}, "notes_on_the_results": {"notes": ["Charges from +1 to −1 were calculated, in a supercell of 60 atoms whose images lie 9.6 Å apart. There, at one mean-value k-point, away from Γ, VASP relaxed 13 defect structures with PBEsol, and then, with r²SCAN, the best at each charge that the defect held. A relaxation stops, often at its first step in the second functional, once it is predicted to gain under 4 meV more in the first or 8 meV in the second, and that gain is counted. One that runs out of steps may have up to 50 meV left. The size correction (after Kumagai and Oba) uses a static permittivity of 17.3 to 18.4 by axis. Of three sites it is on the one that is lowest at a charge of +1, by 0.53 and 0.81 eV in PBEsol. Its other charges were started only there, and on another site its levels may differ. Of the four sites that O has, only three were calculated.", "Aligned by the mean electrostatic potential, HSE06's valence-band top lies 0.68 eV below r²SCAN's, and its conduction-band bottom 0.30 eV above r²SCAN's, whose gap is 3.30 eV with the supercell's settings. Unless it is said below, a deep level stays put while those edges move, so its depth changes by that edge's shift.", "At a charge of +1, it has 1 In at 2.51 Å, 4 La at 2.92 to 2.98 Å and 2 O at 2.92 to 2.99 Å, where O had 1 In at 2.08 Å, 4 La at 2.73 Å and 2 O at 2.97 to 3.02 Å. At a charge of −1, it has 1 In at 2.72 Å, 4 O at 2.94 to 3.22 Å and 4 La at 2.96 to 3.01 Å, where O had 1 In at 2.08 Å, 4 La at 2.73 Å and 4 O at 2.97 to 3.24 Å, and lies 0.4 Å off the site, and one O atom has moved 1.2 Å away from the defect's site. At a charge of 0 the defect has the localised electron. 36% of its orbital is on one In, with 39% in all on three O nearby. The In's 3 bonds to O, of 1.98 to 2.04 Å, lengthen by 0.13 Å, and its bond to Cl, of 2.51 Å, lengthens by 0.14 Å. The In moves 0.34 Å relative to those neighbours.", "These energies put the crystal 29 meV per atom above its competing phases of other formulas, which is within the functional's error, so it is taken as level with them, which narrows the chemical potentials' range or fixes them.", "The following capture's numbers are only for information, and aren't settled, since the energy of one of its two charges isn't. At a charge of 0 the defect can capture a hole from the valence-band top, which frees 3.34 eV. The atoms then move, by 4.4 amu^½ Å in mass-weighted distance, and give 1.20 eV to phonons, so the emission peaks at 2.14 eV. Of that relaxation, 0.29 eV is the correction for the cell's size, mostly for the ions' polarisation beyond it. The motion and its forces are only those within the cell. By the forces that set off that motion, the phonons' mean energy is 51 meV, and so the Huang–Rhys factor is 24. That makes the band 0.58 eV wide at half its height in the cold, and 0.67 eV at 300 K. The two states' parabolas cross 0.95 eV up, which is the classical barrier to capture without light. Any error in HSE06's gap passes into these energies.", "At a charge of 0 the electron is loosely trapped. In our tests such ones came out up to 1.1 eV deeper than in HSE06, so that charge's energy and levels aren't settled.", "These numbers aren't settled, and are only for information. The charges that came out stable are +1, 0 and −1. With the Fermi level at the valence-band top, the formation energy came out at 1.96 eV at a charge of 0. A localised carrier's energy is from an orbital of the distorted cell without it, and moves with its band edge from r²SCAN to HSE06. Counted from the valence-band top, the runs put the level (+1/0) at 3.34 eV and the level (0/−1) at 3.44 eV.", "Cl₂ and O₂ are taken as no richer than at 1000 K and 1 bar, and all else is at 0 K. With the Fermi level less than 1.38 eV above the valence-band top its energy is below zero, so it would form until it had pushed the Fermi level back. The supercell's shape and volume were held, and the strain around this Cl reaches its images, so the formation energies may be too high or too low.", "Only the nearest neighbours are listed, so longer bonds may be left out. HSE06 often makes so wide a gap too narrow, by a few tenths of an eV or, in the widest, by over 2 eV, so levels may lie further from one edge or both than is given, and one just inside the true gap may be missed. The edges' error also passes into the formation energies of charged states, and of those with a shallow or localised carrier."]}, "run_times": {"this_property": ["Our DFT code, r²SCAN single point (20 atoms, 32 k-points): 20 s on 4 vCPUs (Intel Xeon Platinum 8488C).", "Our DFT code, HSE06 single point with band energies (20 atoms, 16 k-points, bands at 2 k-points): 47 s on 16 vCPUs (AMD EPYC 9R45).", "Our DFT code, r²SCAN single point with band energies (20 atoms, 54 k-points, bands at 4 k-points): 64 s on 4 vCPUs (AMD EPYC 7R43).", "Our DFT code, r²SCAN DFPT Γ-point phonons, permittivity and Born charges with their ground state (20 atoms, 32 k-points, further k-points of its own for the field's response): 1.7 min on 16 vCPUs (AMD EPYC).", "pydefect, finite-size charge corrections, 18 runs: 2 to 6 s each on 4 vCPUs, summing to 51 s.", "Its runs, timed or not, include those on the perfect crystal, and any on an element, but not those behind its hull of competing phases."]}}